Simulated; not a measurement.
{"formula": "HgMnO3", "space_group": "P-1", "property": "magnetic ground state among collinear orders", "method": {"name": "r²SCAN+U (U = 1.7 eV on Mn)", "program": "dft", "known_error": "On oxides and halides with a U in our tests, it told rightly whether a magnet has a net moment or is an antiferromagnet in 158 of 184, missed measured ordered moments by 0.3 μB on average, and gave an order to 10 of 11 that really have none. Its competing phases and elements may have used any of our builds. Put on one zero, their energies agreed within 0.13 meV per atom in nine of ten, but about one magnetic run in fifty ended in another state."}, "notes": ["The moments are spins alone, and a site's is that within a sphere whose radius is about 0.4 of its atom's shortest bond.", "A label such as O3 counts that element's sites, in the structure's order.", "The values with spin–orbit coupling rest on a further run, with no atom moved and the spins started along c. All the others leave it out.", "In our tests on oxides, the gap in r²SCAN with a U missed measured ones by 0.5 eV on average, and was about as often too wide as too narrow."], "caution": "Some of these results are doubtful; see the notes after them.", "values": {"magnetic_order": "antiferromagnetic", "kind_of_order_is_decided_in_this_method": true, "net_moment_μB_per_formula_unit": 0.0, "site_moments_μB": {"Mn": [2.61, -2.61], "O3": [0.04, -0.04], "O1": [0.05, -0.05]}, "with_spin_orbit": {"sizes_of_spin_moments_μB": {"Mn": 2.61}}, "without_it_on_the_same_k_points": {"sizes_of_spin_moments_μB": {"Mn": 2.61}}, "list_of_orders": [{"order": "parallel spins", "energy_meV_per_magnetic_atom": 0}, {"order": "the ground state's order (spins opposed in 1/3 of the Mn–Mn pairs at 2.98 Å, none at 5.02 Å and 5/9 at 5.95 Å)", "energy_meV_per_magnetic_atom": 0.8}, {"order": "spins opposed in none of the Mn–Mn pairs at 2.98 Å, all at 5.02 Å and 2/3 at 5.95 Å", "energy_meV_per_magnetic_atom": 1.5}, {"order": "spins opposed in 1/3 of the Mn–Mn pairs at 2.98 Å, all at 5.02 Å and 7/9 at 5.95 Å", "energy_meV_per_magnetic_atom": 2.0}, {"order": "spins opposed in all of the Mn–Mn pairs at 2.98 Å, none at 5.02 Å and all at 5.95 Å", "energy_meV_per_magnetic_atom": 12.7}]}, "structure": {"cell": {"a": 5.125, "b": 5.136, "c": 5.844, "alpha": 96.1, "beta": 109.5, "gamma": 119.09}, "sites": [["Hg", "2i", 0.2337, 0.1393, 0.3915], ["Mn", "2i", 0.3262, 0.6669, 0.9911], ["O", "2i", 0.1225, 0.6905, 0.2034], ["O", "2i", 0.2741, 0.93, 0.807], ["O", "2i", 0.488, 0.5184, 0.7893]], "relaxed_in": "r²SCAN+U (U = 1.7 eV on Mn)", "starting_structure": "a calculated one from the Open Quantum Materials Database"}, "ground_state": {"method": "r²SCAN+U", "program": "dft", "energy_above_hull_meV_per_atom": 44}, "notes_on_the_results": {"notes": ["By their coarse meshes of k-points, the list's energies can be several meV off.", "The crystal's relaxation began in space group R-3 with 10 atoms in the primitive cell, and didn't keep that symmetry.", "Spins are opposed in half of the Mn–Mn pairs at 2.97 Å and in none at 3.00 Å. The spins form (010) layers 1.4 to 2.8 Å apart, two up and two down.", "This is the lowest state found from ten collinear starts. The list's distances and energies, per Mn, are from rougher runs with fewer k-points, on the structure relaxed from parallel spins. With the two compared states relaxed and with the full k-points, this state lies 9.2 meV per Mn below parallel spins. The list leaves out further states, from +2.8 up."]}}